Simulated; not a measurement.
{"formula": "MgCu4Sb2", "space_group": "P4_2/mnm", "property": "Mössbauer parameters", "of": {"nucleus": "121Sb"}, "method": {"name": "r²SCAN", "program": "dft", "known_error": "In our tests its isomer shifts missed 16 measured ones by 0.5 mm/s on average, and its quadrupole couplings missed 83 measured ones of various elements, three of them Sb's, by 10% in the median."}, "notes": ["The parameters are for atoms at rest. Velocities are for the γ ray of 37.13 keV. The coupling is eQVzz, for the ground level's tabulated quadrupole moment Q of −543 mb (Stone, IAEA, INDC(NDS)-0833, 2021).", "The isomer shift is against InSb, from the density at the nucleus by a straight line that is fitted to the measured shifts of 16 sites. In our tests that line put InSb itself at +0.47 mm/s, and not at zero. How well it ranks similar crystals hasn't been tested.", "Spin–orbit coupling is left out, which can move the gradients at and beside Sb. In our tests it moved some heavy elements' by next to nothing, and Bi's in Bi₂Se₃ by over half."], "caution": "The crystal's structure or ground state is in some doubt; see the notes after the results.", "values": {"sites": {"Sb": {"isomer_shift_mm_per_s": 1.11, "quadrupole_coupling_mm_per_s": -6.2, "Vzz_1e21_V_per_m2": 14.1, "asymmetry": 0.6, "Vzz_axis": "at right angles to c"}}}, "structure": {"cell": {"a": 7.602, "c": 4.247}, "sites": [["Mg", "2a", 0, 0, 0], ["Cu", "8i", 0.0587, 0.6483, 0], ["Sb", "4f", 0.2865, 0.2865, 0]], "relaxed_in": "r²SCAN", "starting_structure": "a guess, made by putting other elements into a known structure and scaling its cell"}, "ground_state": {"method": "r²SCAN", "program": "dft", "energy_above_hull_meV_per_atom": 121, "magnetic_order": "none"}, "notes_on_the_results": {"notes": ["By Löwdin's projections, Sb's valence shell holds 1.74 s and 4.31 p electrons, of which the p orbital along the axis of Vzz holds 1.31 electrons, and the two across it 1.50 each on average. These counts move charge from anions to cations, so they compare only between sites with like neighbours, and to about 0.03 electron. In our tests an imbalance of under 0.2 electron followed the gradient poorly. In a few test crystals an s electron was worth about −19 mm/s of shift, and a p electron +1.", "The remaining notes are on the crystal's structure and ground state.", "The crystal's relaxation moved far from the starting structure."]}, "run_times": {"this_property": ["r²SCAN single point with electric field gradients (14 atoms, 720 k-points): 8 s on 16 vCPUs (AMD EPYC).", "r²SCAN single point with electric field gradients (14 atoms, 350 k-points): 25 s on 4 vCPUs (AMD EPYC).", "r²SCAN single point (14 atoms, 350 k-points): 37 s on 4 vCPUs (AMD EPYC).", "Together these used 6.3 vCPU-minutes."]}}